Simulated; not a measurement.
{"formula": "LaBeH5", "space_group": "Imm2", "property": "lattice thermal conductivity", "of": {"temperature_K": 300}, "method": {"name": "harmonic phonons by finite displacements in r²SCAN", "program": "Our DFT code for the forces and phonopy 4.13 for the interpolation, with our own scripts for the force constants and sums", "known_error": "In our tests of r²SCAN, 11 of 136 crystals with a measured structure had an imaginary mode, and in 7 crystals whose lowest mode was at 20i to 73i cm⁻¹, VASP's lay within 9 cm⁻¹ of it."}, "notes": ["The electrons are smeared by 0.15 eV, which weakens any anomaly that comes from the Fermi surface.", "In a metal an imaginary mode can depend on the functional: in our test on a compound without moments, one of about 70i cm⁻¹ in r²SCAN was a real 75 in PBEsol.", "The k-points can move a metal's low modes far: in our tests a denser mesh raised one by half in one metal, and made a large imaginary one real in another."], "caution": "Some of these results are doubtful; see the notes after them.", "values": {"conductivity_W_per_m_K": null}, "structure": {"cell": {"a": 4.752, "b": 6.491, "c": 3.899}, "sites": [["La", "2a", 0, 0, 0], ["Be", "2b", 0, 0.5, 0.0511], ["H", "2b", 0, 0.5, 0.4287], ["H", "8e", 0.2345, 0.3411, 0.9909]], "relaxed_in": "r²SCAN", "starting_structure": "a calculated one from the Alexandria database"}, "ground_state": {"method": "r²SCAN", "program": "our DFT code", "energy_above_hull_meV_per_atom": 10, "magnetic_order": "none"}, "notes_on_the_results": {"notes": ["No conductivity was calculated, since the Boltzmann equation needs every phonon to be real.", "The imaginary modes weren't calculated again with more k-points, although too few can make one where the bands are steep.", "There are imaginary modes at 3 of the 5 wavevectors that were calculated. The lowest calculated mode is 643i cm⁻¹ at Γ. It has 100% of its kinetic energy on H. H moves furthest. So the crystal, as calculated, would distort at 0 K, unless zero-point motion prevents it. Heat can make such a structure stable, which harmonic phonons can't show."]}, "run_times": {"this_property": ["Our DFT code, r²SCAN single point (7 atoms, 1,440 k-points): 7 s on 4 vCPUs (AMD EPYC).", "Our DFT code, r²SCAN single point, 53 runs: from 5 s (7 atoms, 1,440 k-points) to 27 s (14 atoms, 720 k-points) on 16 vCPUs, summing to 14 min.", "phonopy, phonon spectrum and thermal properties from given force constants (7 atoms): 2 s on 4 vCPUs (AMD EPYC).", "phonopy, phonon density of states from given force constants (7 atoms): 2 s on 4 vCPUs (AMD EPYC).", "Together these used 3.7 vCPU-hours."]}}